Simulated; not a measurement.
{"formula": "GaTiSbO6", "space_group": "P4_2nm", "property": "phonon spectrum", "method": {"name": "harmonic phonons by finite displacements in r²SCAN", "program": "The DFT code for the forces and phonopy 4.13 for the interpolation, with our own scripts for the force constants and sums", "known_error": "In our tests of r²SCAN on insulators without moments, the highest optical frequency at Γ, without any longitudinal shift, was typically 1.3% from the measured one (91 crystals) and the entropy at 298 K 1.2% (62), with nine in ten within about 6 and 4%, but one soft polar mode was 30% too low."}, "notes": ["The force constants are from frozen waves at 6 distinct wavevectors, on a superlattice that is at least 9 Å across.", "The LO–TO splitting is from Born charges and ε∞ found by perturbation theory with r²SCAN.", "On a superlattice under 10 Å across the displacements may be off by 5% or more, since it has few of the long waves on which they rest.", "The sums over the modes are given whether or not the crystal survives to each temperature, and leave out anharmonicity and thermal expansion.", "An instability between the calculated wavevectors could be missed, as could a weak one to a uniform strain.", "The Debye temperature is that of a Debye spectrum with the same mean frequency, and can lie far from the usual one, which rests on the sound waves.", "The dispersion's lines are in the reciprocal axes of the conventional cell, and run from Γ up to the wave that doubles the primitive cell. A point with * is interpolated, which is least sure for the lowest branches, and can make a real mode imaginary. At ζ = 0 the longitudinal modes have their shift for that direction. On a superlattice under 10 Å across, a low mode with * can be off by half or more, as one was in our test of HfVGe.", "The values leave out spin–orbit coupling.", "The remaining notes are on the crystal's structure and ground state.", "The gap in r²SCAN is typically 20 to 30% too narrow, by our tests."], "structure": {"cell": {"a": 4.601, "c": 9.058}, "sites": [["Ga", "2a", 0, 0, 0], ["Ti", "2a", 0, 0, 0.3315], ["Sb", "2a", 0, 0, 0.6673], ["O", "4c", 0.1945, 0.1945, 0.1687], ["O", "4c", 0.1947, 0.1947, 0.4989], ["O", "4c", 0.197, 0.197, 0.8333]], "relaxed_in": "r²SCAN", "starting_structure": "a calculated one from the Alexandria database"}, "values": {"has_imaginary_modes": false, "highest_frequency_cm-1": 805, "optical_frequencies_at_gamma_cm-1": [106, 106, 135, 135, 143, 168, 222, 222, 228, 258, 258, 258, 270, 275, 275, 299, 302, 302, 308, 308, 328, 338, 338, 350, 365, 388, 389, 426, 427, 427, 461, 461, 492, 492, 526, 548, 564, 564, 571, 588, 588, 591, 605, 605, 637, 655, 692, 708, 721, 775, 805], "frequencies_at_zone_boundary_cm-1": {"Z": [71, 71, 78, 78, 143, 143, 155, 155, 174, 174, 204, 204, 239, 239, 256, 256, 282, 282, 309, 309, 317, 317, 323, 323, 323, 323, 371, 371, 414, 414, 421, 421, 468, 468, 485, 485, 536, 536, 566, 566, 578, 578, 590, 590, 602, 602, 646, 646, 694, 694, 728, 728, 800, 800], "M": [98, 98, 109, 109, 133, 133, 136, 136, 202, 202, 220, 220, 260, 260, 287, 287, 295, 295, 298, 298, 300, 300, 309, 309, 341, 341, 360, 360, 397, 397, 424, 424, 441, 441, 481, 481, 504, 504, 527, 527, 530, 530, 578, 578, 587, 587, 612, 612, 713, 713, 760, 760, 785, 785], "A": [103, 103, 106, 106, 127, 127, 192, 196, 216, 216, 231, 233, 233, 236, 249, 249, 273, 273, 283, 291, 296, 298, 303, 311, 362, 362, 379, 382, 392, 392, 426, 426, 449, 459, 484, 484, 488, 503, 519, 519, 521, 536, 578, 578, 599, 599, 604, 604, 706, 713, 759, 765, 784, 786], "X": [126, 126, 150, 150, 160, 160, 170, 170, 172, 172, 195, 195, 238, 238, 265, 265, 273, 273, 291, 291, 318, 318, 327, 327, 339, 339, 376, 376, 395, 395, 414, 414, 468, 468, 474, 474, 492, 492, 526, 526, 536, 536, 602, 602, 647, 647, 666, 666, 685, 685, 746, 746, 796, 796], "R": [132, 132, 142, 142, 156, 156, 171, 171, 185, 185, 209, 209, 241, 241, 265, 265, 273, 273, 289, 289, 297, 297, 308, 308, 357, 357, 364, 364, 393, 393, 414, 414, 453, 453, 482, 482, 501, 501, 526, 526, 542, 542, 610, 610, 646, 646, 660, 660, 679, 679, 766, 766, 781, 781]}, "dispersion_cm-1": {"(ζ, 0, 0)": {"ζ = 0": [0, 0, 0, 106, 108, 135, 135, 143, 168, 222, 226, 228, 257, 258, 269, 270, 275, 299, 301, 302, 308, 308, 328, 332, 338, 350, 365, 388, 389, 410, 426, 427, 432, 461, 461, 492, 526, 530, 548, 564, 565, 571, 588, 589, 591, 605, 637, 655, 692, 708, 721, 775, 791, 805], "ζ = 1/4*": [75, 102, 119, 123, 131, 132, 142, 160, 176, 200, 204, 226, 235, 247, 257, 278, 283, 287, 295, 300, 312, 316, 328, 331, 348, 353, 364, 379, 389, 409, 410, 422, 443, 463, 466, 495, 511, 513, 524, 529, 545, 552, 597, 610, 619, 633, 638, 671, 702, 705, 708, 769, 793, 800], "ζ = 1/2": [126, 126, 150, 150, 160, 160, 170, 170, 172, 172, 195, 195, 238, 238, 265, 265, 273, 273, 291, 291, 318, 318, 327, 327, 339, 339, 376, 376, 395, 395, 414, 414, 468, 468, 474, 474, 492, 492, 526, 526, 536, 536, 602, 602, 647, 647, 666, 666, 685, 685, 746, 746, 796, 796]}, "(ζ, ζ, 0)": {"ζ = 0": [0, 0, 0, 106, 108, 135, 135, 143, 168, 222, 226, 228, 257, 258, 269, 270, 275, 299, 301, 302, 308, 308, 328, 332, 338, 350, 365, 388, 389, 410, 426, 427, 432, 461, 461, 492, 526, 530, 548, 564, 565, 571, 588, 589, 591, 605, 637, 655, 692, 708, 721, 775, 791, 805], "ζ = 1/4*": [78, 99, 113, 132, 147, 151, 162, 168, 171, 205, 209, 214, 233, 244, 255, 282, 288, 289, 297, 298, 300, 304, 333, 335, 341, 354, 362, 375, 385, 401, 405, 430, 435, 460, 478, 483, 502, 514, 518, 524, 550, 573, 576, 587, 607, 623, 634, 664, 683, 715, 733, 765, 791, 802], "ζ = 1/2": [98, 98, 109, 109, 133, 133, 136, 136, 202, 202, 220, 220, 260, 260, 287, 287, 295, 295, 298, 298, 300, 300, 309, 309, 341, 341, 360, 360, 397, 397, 424, 424, 441, 441, 481, 481, 504, 504, 527, 527, 530, 530, 578, 578, 587, 587, 612, 612, 713, 713, 760, 760, 785, 785]}, "(0, 0, ζ)": {"ζ = 0": [0, 0, 0, 106, 106, 135, 135, 143, 168, 222, 222, 228, 257, 257, 258, 270, 275, 275, 302, 302, 303, 308, 308, 328, 338, 338, 365, 367, 388, 426, 427, 427, 461, 461, 492, 492, 526, 543, 564, 564, 571, 586, 588, 588, 605, 605, 637, 655, 692, 707, 721, 725, 794, 805], "ζ = 1/4*": [40, 40, 81, 97, 97, 139, 139, 151, 182, 204, 213, 213, 237, 256, 256, 281, 281, 281, 283, 305, 305, 311, 311, 334, 334, 347, 350, 373, 400, 423, 424, 424, 464, 464, 489, 489, 529, 541, 565, 565, 573, 584, 589, 589, 603, 603, 640, 653, 691, 702, 724, 728, 796, 804], "ζ = 1/2": [71, 71, 78, 78, 143, 143, 155, 155, 174, 174, 204, 204, 239, 239, 256, 256, 282, 282, 309, 309, 317, 317, 323, 323, 323, 323, 371, 371, 414, 414, 421, 421, 468, 468, 485, 485, 536, 536, 566, 566, 578, 578, 590, 590, 602, 602, 646, 646, 694, 694, 728, 728, 800, 800]}}, "density_of_states": {"bin_width_cm-1": 50, "percent_of_modes": [0, 1, 9, 7, 8, 11, 10, 8, 6, 7, 8, 5, 7, 3, 3, 6, 0]}, "mean_frequency_cm-1": 400, "mean_frequency_by_element_cm-1": {"Ga": 222, "Ti": 302, "Sb": 237, "O": 473}, "debye_temperature_of_the_mean_frequency_K": 767, "widest_gap_cm-1": 0, "zero_point_energy_meV_per_atom": 74.3, "vibrational_free_energy_meV_per_atom": {"50 K": 74, "100 K": 73, "200 K": 67, "298 K": 54, "600 K": -21, "1000 K": -175}, "vibrational_entropy_J_per_K_mol_atoms": {"50 K": 0.6, "100 K": 3.0, "200 K": 9.7, "298 K": 16.1, "600 K": 30.6, "1000 K": 42.7}, "isochoric_heat_capacity_J_per_K_mol_atoms": {"50 K": 1.6, "100 K": 6.0, "200 K": 13.7, "298 K": 18.1, "600 K": 22.8, "1000 K": 24.1}, "isochoric_specific_heat_at_298_K_J_per_g_K": 0.486, "mean_on_site_force_constant_N_per_m": {"Ga": 248, "Ti": 313, "Sb": 568, "O": 240}, "rms_displacement_along_one_axis_at_298_K_Å": {"Ga": 0.061, "Ti": 0.062, "Sb": 0.052, "O": 0.069}, "rms_displacement_along_one_axis_at_0_K_Å": {"Ga": 0.036, "Ti": 0.039, "Sb": 0.028, "O": 0.052}, "rms_displacement_by_axis_at_298_K_Å": {"Ga": {"c": 0.053, "perpendicular to c": 0.065}, "Ti": {"c": 0.055, "perpendicular to c": 0.066}, "Sb": {"c": 0.047, "perpendicular to c": 0.054}, "O": {"c": 0.062, "perpendicular to c": 0.072}}}, "ground_state": {"method": "r²SCAN", "program": "dft", "energy_above_hull_meV_per_atom": 12, "magnetic_order": "none"}, "notes_on_the_results": {"notes": ["The optical frequencies at Γ are without the shift of the longitudinal modes, which takes none above the highest.", "The zone's boundary is listed only where a wave doubles the cell. The softest mode there has 39% of its kinetic energy on Sb, 24% on Ti, 20% on Ga and 18% on O, and moves the atoms mostly perpendicular to c. Ti moves furthest.", "The spectrum has no gap wider than 6 cm⁻¹."]}, "run_times": {"this_property": ["r²SCAN single point (18 atoms, 128 k-points): 22 s on 4 vCPUs (AMD EPYC).", "r²SCAN single point, 73 runs: from 11 s (18 atoms, 128 k-points) to 36 s (36 atoms, 64 k-points) on 16 vCPUs, summing to 26 min.", "r²SCAN DFPT permittivity and Born charges with their ground state (18 atoms, 72 k-points, further k-points of its own for the field's response): 15 s on 16 vCPUs (AMD EPYC).", "phonopy, phonon spectrum and thermal properties from given force constants (18 atoms): 3 s on 4 vCPUs (AMD EPYC).", "phonopy, phonon density of states from given force constants (18 atoms): 2 s on 4 vCPUs (AMD EPYC).", "phonopy, phonon dispersion from given force constants (18 atoms): 2 s on 4 vCPUs (AMD EPYC).", "Together these used 7.2 vCPU-hours."]}}